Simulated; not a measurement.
{"formula": "Sb4Se3S3", "space_group": "P2_1/m", "property": "vacancy", "of": {"defect": "S vacancy", "site": ["S", "2e", 0.3784, 0.25, 0.0462], "charge": 0}, "method": {"name": "r²SCAN+rVV10 supercell, relaxed in a fixed cell", "program": "dft", "known_error": "In 25 pure metals the vacancy's energy was 0.3 eV from the measured one on average and up to 1.1 eV off, and five vacancies other than O's in compounds with a gap were 0.2 to 1.1 eV too low; no alloy or metallic compound was checked, and of magnetic compounds only two oxides, whose O vacancies were 0.3 and 0.9 eV too high."}, "notes": ["It is in a supercell of 60 atoms that repeats every 11.4 Å.", "In the compound the chemical potential of S is at most its element's, and wherever it is lower, the vacancy costs less by as much.", "Only the neutral defect was calculated, though in a crystal with a gap a charged one may cost less.", "An element's sites are numbered in the order in which the structure lists them.", "The values leave out spin–orbit coupling.", "The remaining notes are on the crystal's structure and ground state.", "Without spin–orbit coupling, a narrow gap in r²SCAN+rVV10 of a compound of Sb, Te, Hg or Tl can be too wide as well as too narrow."], "values": {"formation_energy_with_its_atom_put_in_its_element_eV": 1.59, "the_same_with_no_atom_moved_eV": 1.94, "element_as": "orthorhombic S₈ (space group Fddd)", "change_of_net_moment_muB": 0.0}, "structure": {"cell": {"a": 11.366, "b": 3.913, "c": 11.876, "beta": 91}, "sites": [["Sb", "2e", 0.0246, 0.25, 0.3555], ["Sb", "2e", 0.4655, 0.25, 0.858], ["Sb", "2e", 0.6762, 0.25, 0.5312], ["Sb", "2e", 0.8296, 0.25, 0.0269], ["Se", "2e", 0.443, 0.25, 0.3698], ["Se", "2e", 0.697, 0.25, 0.2094], ["Se", "2e", 0.817, 0.25, 0.7128], ["S", "2e", 0.0586, 0.25, 0.8836], ["S", "2e", 0.1237, 0.25, 0.5415], ["S", "2e", 0.3784, 0.25, 0.0462]], "relaxed_in": "r²SCAN+rVV10", "starting_structure": "an ordered model of a disordered alloy, made by putting other elements into a structure from the Materials Project or the Crystallography Open Database and relaxing it with the learned potential PET-OMat"}, "ground_state": {"method": "r²SCAN+rVV10", "program": "dft", "energy_above_hull_meV_per_atom": 1, "magnetic_order": "none"}, "notes_on_the_results": {"notes": ["Of the sites that DFT relaxed, the cheapest is S3.", "Relaxing moves the nearest atoms: 3 Sb by between 0.24 Å inwards and 0.24 Å outwards. The distances that shorten by 0.4 Å or more, to under 3.6 Å, are 2 S–Sb from 3.16 to 2.69 Å and 1 Sb–Sb from 4.14 to 3.05 Å.", "The crystal's gap in r²SCAN+rVV10 is 1.17 eV, and the vacancy leaves no level deep in it, and no free electrons or holes. Its filled levels lie in the valence band or near it, so any electrons that it frees lie that low, which doesn't rule out a deep donor.", "A learned potential (PET-OMat) gave DFT its first guesses. It also pushed the atoms around this vacancy to look for other minima, and the lowest that it reached in that way led DFT to the form that counts. Such a search can miss a still lower one. Also relaxed: S3 from its first guess, 0.08 eV higher (its largest move is Sb's 0.27 Å); S2, 0.09 eV higher (its largest move is Sb's 0.28 Å); S1, 0.16 eV higher (its largest move is Sb's 0.41 Å and its shortest new contact is S–Sb at 2.68 Å)."]}, "run_times": {"this_property": ["The learned potential PET-OMat, relaxations of a supercell with a vacancy (59 atoms, 3 defect positions): 64 s on 16 vCPUs (Intel Xeon).", "r²SCAN+rVV10 relaxation in a fixed cell, 6 runs (4 k-points): from 36 s (59 atoms, 6 steps) to 64 s (59 atoms, 9 steps) on 16 vCPUs (AMD EPYC), summing to 4.9 min.", "r²SCAN+rVV10 single point, 16 runs (59 atoms): from 16 s (4 k-points) to 45 s (12 k-points) on 16 vCPUs (AMD EPYC), summing to 8.7 min.", "r²SCAN+rVV10 single point (20 atoms, 36 k-points): 20 s on 4 vCPUs (Intel Xeon 6975P-C).", "Together these used 3.9 vCPU-hours.", "Its runs, timed or not, include those on the perfect crystal, but not any shared ones behind its element's energy."]}}